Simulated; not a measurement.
{"property": "capture of carriers at a defect's level", "host": "α-Al₂O₃", "formula": "Al2O3", "space_group": "R-3c", "defect": "Zn on a site of Al", "symbol": "Zn_Al", "level": "(0/-1)", "series": ["Capture at the levels of Zn_Al in α-Al₂O₃", "Capture at the (0/-1) level of Zn_Al in α-Al₂O₃, alone and with a neighbouring defect", "Capture at the (0/-1) level of defects on a site of Al in α-Al₂O₃", "Capture at the (0/-1) level of Zn on a cation's site, in several hosts"], "method": "Every value is calculated by DFT, and not measured, in our plane-wave PAW DFT code. Each is under its method's name: the screened hybrid HSE06; DD-r²SCAN, which is r²SCAN with a share of 1/ε∞ = 0.322 of unscreened exact exchange; the middle-range hybrid HISS; or plain r²SCAN, whose gap is too narrow. The cell has 190 sites, on r²SCAN's lattice, with one mean-value k-point and smooth cutoffs centred on 510 eV (HSE06 and HISS) and 540 eV (DD-r²SCAN and r²SCAN). Each charge's start came from a search of many sites, shapes and spins in r²SCAN and HSE06, on an earlier build. HSE06 relaxed those starts. To find two states that a downhill path joins, one charge's structure is then given the other charge and relaxed. Each method relaxed both states at those spins, and followed each along the line through the minima, with closed shells kept unpolarised. Lower electronic states were searched for at both minima's structures, and not at the other points. The points take a looser SCF tolerance than the default, which moved a test's energy by under 0.2 meV. Where the carrier leaves its orbital on the defect, the difference of the two curves is extended as a straight line. Levels have Kumagai and Oba's correction (Phys. Rev. B 89, 195205), and count from that method's own band edges. The ions beyond the cell are added, as a second vibration that a point charge displaces, to the relaxation energies, Huang–Rhys factors, light, barriers and cross-sections. Cross-sections follow Alkauskas, Yan and Van de Walle (Phys. Rev. B 90, 075202), on each method's anharmonic curves. All take HSE06's electron–phonon coupling with the bands within 26 meV of the edge, uncorrected for the cell's charge, and a point charge's Sommerfeld factor at HSE06's harmonic mean mass. That analysis is by our own code. There is no spin–orbit coupling, dispersion term, vibrational entropy or narrowing of the gap by vibrations.", "lab_check": {"result": "This kind missed most of the marks that were set before it was compared with measurements. Only its levels passed. The figures are HSE06's, mostly for Si, Ge and GaN, and no gate oxide or silicon nitride was checked.", "levels": "Passed in HSE06 and DD-r²SCAN, and missed in the other two. 55 of 57 were found, and missed by 0.13 eV on average (10% of the gap), and by up to 0.67. DD-r²SCAN's missed by 0.13, HISS's by 0.18 and r²SCAN's by 0.28. Differences within a host missed by 0.14 eV, which is 90% of their mean size, though those over 0.2 eV had the right sign in 93% of pairs. The only three in oxides (Ga₂O₃ and ZnO) were all about 0.4 eV too shallow (34 to 71% of their depth). HSE06's gaps of GaN and AlN are 8% too narrow, and the other hybrids' 5 to 16% too wide. Oxides' gaps may be further off.", "relaxation_energies": "Missed. 20 were too large by 0.17 eV on average (53% of the measured mean), as an offset and not a factor, and the other hybrids' were larger still. In GaN about 0.07 eV of that comes from how the measured ones are defined. Changes within a host were good to 28%, and those over 0.1 eV had the right sign in 96% of pairs. Ten phonon energies were 37% too low, largely as they leave out the ions beyond the cell.", "light": "Missed. All 16 energies were too low, by 0.45 eV on average (17%; DD-r²SCAN's missed by 12% and HISS's by 11%) and by up to 1.3 in ZnO, though changes over 0.2 eV within a host all had the right sign. Ten widths in GaN were within 11% on average, but their order was unreliable.", "cross_sections": "Missed badly. 30 of 44 got a value. The 16 that release under three times their relaxation energy were off by a median factor of 10, and by up to 10⁵. The other 14 were off by a median factor of about 6,000, and by up to 10¹⁰ or more, nearly all too low, as were all 7 at attractive centres.", "barriers": "Missed. The cross-sections' own had a value for only 11, which missed by 0.02 eV on average, or as much as their size. Of the 16 classical barriers on the curves, 8 were under 0.1 eV, and the rest were 0.12 to 2.3 eV. So a high barrier or a small cross-section here doesn't show that the real capture is slow."}, "known_error": "A random sample, of 69 levels of 25 defects, was repeated in HSE06 in a cell about twice as large, at one k-point. In gaps over 2 eV the levels moved by 0.3% of the gap on average, the relaxation energies by 1.5% of their mean and the barriers by 5% of theirs. In narrower gaps those were 1.3%, 7% and 27%, the last mostly in a few cases. Cross-sections typically moved under twofold, but at worst by over 10⁵ (in Ge). By the later, fuller set of those repeats, about one in nine distances between the minima, and one in seven Huang–Rhys factors, moved by 10% or more. Searching 26 crossings in all coordinates changed their barriers by about 20% of their mean, and lowered 5 by over 0.1 eV. In a small cell, VASP's HSE06 repeated 172 sums of the two relaxation energies to 0.3% of their mean in the wider gaps, and to 0.5% in the narrower. In one more it ended in another electronic state, and was 55% higher. A barrier that rests on an extended curve is rough. Searching 61 defects again, with three times the random moves, found a lower state at 7 of their 183 stable charges (4%).", "definitions": "Q is the mass-weighted distance along the straight line from the higher charge's minimum (x = 0) to the lower's (x = 1). A charge's relaxation energy is its energy at the other's structure above its own minimum. Its phonon energy is from the cell's curvature along Q about that minimum, and its Huang–Rhys factor counts the phonons in its relaxation. A barrier on the curves is the least classical energy at which the two states meet, with the carrier at its band's edge. Tunnelling or a crossing off the line can make a real activation energy far lower, and a repulsive centre's field adds to it. Marcus's is (released − λ)²/4λ, for the mean relaxation energy λ, where the two are within twofold. A capture is inverted if it releases more than the final charge's relaxation energy. Light's energies are vertical ones, between the level and that band's edge. They're given where they lie in the gap and both charges keep the carrier on the defect, and don't show that it glows. A width is at half height, for a Gaussian. It takes one vibration along the line for all those in the cell, and so is narrower than they would give wherever soft and stiff ones both take part. A cross-section is for direct capture by many phonons alone, into one final structure, and is the coefficient over √(3kT/m), with the density-of-states mass. It leaves out capture through excited or hydrogen-like states, other vibrations, Auger capture and light, so a real one can be far larger. The carrier is taken to be in its band, though many oxides trap holes by themselves. A host's atom between the sites, with an empty site beside it, has sometimes just swung aside by about 1 Å, with its bonds whole. A small v is a vacancy.", "notes_with_values_in_HSE06_unless_they_name_another_method": ["Some of these results are doubtful; see the notes after them."], "band_gap_eV": {"HSE06": 8.11, "DD-r²SCAN": 10.15, "HISS": 9.45, "r²SCAN": 7.15}, "level_above_valence_band_eV": {"HSE06": 1.02, "DD-r²SCAN": 1.99, "HISS": 1.46, "r²SCAN": 0.76}, "distance_between_the_minima_u½Å": {"HSE06": 1.18, "DD-r²SCAN": 1.67, "HISS": 1.64, "r²SCAN": 1.12}, "longest_move_of_an_atom_Å": {"HSE06": 0.09, "DD-r²SCAN": 0.16, "HISS": 0.16, "r²SCAN": 0.1}, "part_of_each_relaxation_energy_from_ions_beyond_the_cell_eV": 0.39, "states": [{"charge": 0, "net_spin_μB": 1, "structure_in_HSE06": "One Zn lies on a 6-fold site of Al, with 6 O at 1.92 to 2.12 Å.", "relaxation_is_a_rough_one_from_an_extended_curve_in": "r²SCAN", "relaxation_energy_eV": {"HSE06": 0.78, "DD-r²SCAN": 1.19, "HISS": 1.14, "r²SCAN": 0.67}, "phonon_energy_meV": {"HSE06": 51, "DD-r²SCAN": 55, "HISS": 55, "r²SCAN": 45}, "Huang_Rhys_factor": {"HSE06": 11.0, "DD-r²SCAN": 18.0, "HISS": 17.0, "r²SCAN": 9.6}}, {"charge": -1, "net_spin_μB": 0, "structure_in_HSE06": "One Zn lies on a 6-fold site of Al, with 6 O at 1.94 to 2.19 Å.", "relaxation_energy_eV": {"HSE06": 0.9, "DD-r²SCAN": 1.59, "HISS": 1.57, "r²SCAN": 0.79}, "phonon_energy_meV": {"HSE06": 56, "DD-r²SCAN": 61, "HISS": 62, "r²SCAN": 51}, "Huang_Rhys_factor": {"HSE06": 13.0, "DD-r²SCAN": 23.0, "HISS": 23.0, "r²SCAN": 11.0}}], "electron_capture": {"reaction": "Zn_Al(0) + e⁻ → Zn_Al(-1)", "centre": "neutral", "energy_released_eV": {"HSE06": 7.1, "DD-r²SCAN": 8.16, "HISS": 7.98, "r²SCAN": 6.39}, "barrier_on_the_curves_eV": {"HSE06": "over 2.5", "DD-r²SCAN": "over 2.5", "HISS": "over 2.5", "r²SCAN": "over 2.5"}, "Marcus's_barrier_eV": {"HSE06": "over 2.5", "DD-r²SCAN": "over 2.5", "HISS": "over 2.5", "r²SCAN": "over 2.5"}, "emitted_light_eV": {"HSE06": 6.19, "DD-r²SCAN": 6.57, "HISS": 6.41, "r²SCAN": 5.61}, "its_width_at_0_K_eV": {"HSE06": 0.63, "DD-r²SCAN": 0.8, "HISS": 0.8, "r²SCAN": 0.6}, "absorbed_light_that_frees_the_carrier_eV": {"HSE06": 7.87, "DD-r²SCAN": 9.35, "HISS": 9.12}, "doubts_on_the_cross_section": "In HSE06 the capture releases over three times its relaxation energy, where one vibration gives far too little, and other routes usually take over.", "direct_multiphonon_cross_section_at_300_K_cm²": {"HSE06": "under 1e-24", "DD-r²SCAN": "under 1e-24", "HISS": "under 1e-24", "r²SCAN": "under 1e-24"}, "in_HSE06": {"coupling_eV_per_u½Å": 0.022, "coupling_taken_at": "Zn_Al(0)", "Sommerfeld_factor_at_300_K": 1.0}}, "hole_capture": {"reaction": "Zn_Al(-1) + h⁺ → Zn_Al(0)", "centre": "attractive", "energy_released_eV": {"HSE06": 1.02, "DD-r²SCAN": 1.99, "HISS": 1.46, "r²SCAN": 0.76}, "barrier_rests_on_an_extended_curve_in": "HSE06, DD-r²SCAN, HISS and r²SCAN", "barrier_on_the_curves_eV": {"HSE06": 0.02, "DD-r²SCAN": "0.1 to 0.3, by where the extension begins", "HISS": 0.01, "r²SCAN": 0.0}, "Marcus's_barrier_eV": {"HSE06": 0.01, "DD-r²SCAN": 0.07, "HISS": 0.0, "r²SCAN": 0.0}, "emitted_light_eV": {"HSE06": 0.24, "DD-r²SCAN": 0.8, "HISS": 0.32}, "absorbed_light_that_frees_the_carrier_eV": {"HSE06": 1.92, "DD-r²SCAN": 3.58, "HISS": 3.03, "r²SCAN": 1.54}, "doubts_on_the_cross_section": "A value over 2.0e-14 cm² passes what s-wave scattering allows at 300 K, so it only shows that the capture is very fast.", "direct_multiphonon_cross_section_at_300_K_cm²": {"HSE06": 2.4e-13, "HISS": 4.1e-13, "r²SCAN": 3e-13}, "its_range_among_the_hybrids_in_decades": 0.2, "in_HSE06": {"coupling_eV_per_u½Å": 0.07, "coupling_taken_at": "Zn_Al(0)", "Sommerfeld_factor_at_300_K": 15.0, "coefficient_at_300_K_cm³_per_s": 1.9e-06, "cross_section_cm²": {"150 K": 4.6e-13, "450 K": 1.6e-13}, "its_activation_energy_near_300_K_eV": -0.02}}, "agreement_between_methods": {"the_level_lies": {"in the gap's lower half": "HSE06, DD-r²SCAN, HISS and r²SCAN"}, "the_lower_barrier_on_the_curves_is": {"the hole's": "HSE06, HISS and r²SCAN"}, "the_electron's_capture_is": {"inverted": "HSE06, DD-r²SCAN, HISS and r²SCAN"}, "the_hole's_capture_is": {"inverted": "HSE06, DD-r²SCAN, HISS and r²SCAN"}, "range_of_λ_among_the_hybrids_as_percent_of_its_mean": 46}, "atoms_in_HSE06": {"orbital_that_takes_the_carrier": "By Löwdin's projections at x = 0.5 and one k-point, which can make like atoms differ, it has 31% on O4 (mostly p), 15% on O1 (mostly p), 10% on Zn1 (mostly d), 7% on O5 (mostly p), 6% on O2 (mostly p) and 5% on O6 (mostly p), and 4% on the half of the atoms that is furthest from the defect.", "bonds_and_near_distances_that_change_most_Å_from_0_to_-1": ["Al2–O7 1.937 → 2.021", "O4–Zn1 2.105 → 2.187", "Al1–O4 1.998 → 1.917", "Al3–O4 1.891 → 1.810", "O5–Zn1 2.107 → 2.187", "Al2–O4 1.896 → 1.825"], "columns": "atom | place at x = 0, in Å from the defect's middle | move to x = 1, in Å | moments at x = 0 and 1, in μB | Bader charges likewise", "nearest_atoms": ["Zn1 | 0.00 0.00 0.00 | -0.01 0.00 0.08 | 0.13 0.00 | 1.46 1.38", "O1 | -0.78 1.57 0.78 | -0.01 0.05 0.02 | 0.13 0.00 | -1.53 -1.64", "O2 | -0.99 -1.48 0.77 | -0.03 -0.02 0.02 | 0.05 0.00 | -1.59 -1.64", "O3 | 1.78 -0.13 0.79 | 0.02 0.00 0.01 | 0.03 0.00 | -1.61 -1.64", "O4 | 0.78 -1.29 -1.47 | -0.01 -0.02 -0.02 | 0.37 0.00 | -1.35 -1.68", "O5 | 0.72 1.31 -1.49 | 0.01 0.02 0.00 | 0.06 0.00 | -1.62 -1.68", "O6 | -1.51 -0.03 -1.50 | -0.02 0.01 0.01 | 0.04 0.00 | -1.64 -1.68", "Al1 | -0.03 0.03 -2.73 | 0.02 -0.03 0.08 | 0.00 0.00 | 2.59 2.59", "Al2 | 2.42 -1.37 -0.53 | -0.07 0.01 -0.05 | 0.00 0.00 | 2.59 2.59", "Al3 | -0.04 -2.79 -2.28 | 0.04 0.04 0.01 | 0.01 0.00 | 2.59 2.59", "O7 | 3.87 -1.39 0.76 | 0.00 -0.01 -0.01 | 0.00 0.00 | -1.72 -1.72"]}, "curves_in_HSE06": {"columns": "x | Q in u½Å | the cell's energy in eV above its own minimum, of Zn_Al(0) | of Zn_Al(-1). Brackets mark a point that the curve leaves out, as one charge's electrons are changing their state there or before it, and a dash one that wasn't obtained.", "points": ["-2.37 | -2.79 | 2.607 | 5.658", "-1.76 | -2.07 | 1.406 | 3.786", "-1.16 | -1.37 | 0.607 | 2.342", "-0.58 | -0.68 | 0.147 | 1.251", "0.00 | 0.00 | 0.000 | 0.506", "0.25 | 0.29 | 0.026 | 0.286", "0.50 | 0.59 | 0.103 | 0.127", "0.75 | 0.88 | 0.227 | 0.032", "1.00 | 1.18 | (0.383) | 0.000", "1.52 | 1.79 | (0.774) | 0.144", "2.07 | 2.43 | – | 0.606", "2.61 | 3.07 | – | 1.408", "3.18 | 3.74 | – | 2.610"]}, "host_crystal": {"primitive_cell_Å": ["-4.7596 0.0000 0.0000", "2.3798 -4.1219 0.0000", "-2.3798 1.3740 4.3321"], "supercell_matrix": [[-2, -3, -1], [0, 2, -1], [3, 0, -1]], "nearest_image_Å": 12.7, "means_over_directions_in_r²SCAN": {"optical_permittivity": 3.1, "static_permittivity": 10.1, "mean_longitudinal_optical_phonon_meV": 108}, "masses_of_one_band_and_valley_in_HSE06": {"electron": {"density_of_states": 0.38, "harmonic_mean": 0.38}, "hole": {"density_of_states": 2.1, "harmonic_mean": 0.9}}}, "notes_on_the_results": {"notes_with_values_in_HSE06_unless_they_name_another_method": ["In HSE06, DD-r²SCAN and HISS the carrier changes its orbital on the defect between the minima. The curves keep to one orbital, so barriers beyond that change are less sure.", "In DD-r²SCAN the range of the hole's barrier includes an extension from a point at which two orbitals seem to mix, which tends to be too high."]}, "run_times": ["HSE06 relaxation and search for lower electronic states in our DFT code (190 atoms): 365 s on 32 vCPUs (AMD EPYC).", "HSE06 relaxation and search for lower electronic states in our DFT code, 2 runs (190 atoms): 16 to 18 s each on one H100.", "HSE06 in our DFT code: both charges' relaxations, the points of both curves, and the searches for lower electronic states (190 atoms): 147 s on one H100.", "HSE06 relaxation of the perfect supercell, and band edges in the primitive cell, in our DFT code (190 atoms): 22 s on one H200.", "HSE06 electron–phonon couplings with the band edges in our DFT code (190 atoms): 118 s on one H100.", "DD-r²SCAN in our DFT code: both charges' relaxations, the points of both curves, and the searches for lower electronic states (190 atoms): 307 s on one H100.", "DD-r²SCAN relaxation of the perfect supercell, and band edges in the primitive cell, in our DFT code (190 atoms): 14 s on one H200.", "HISS in our DFT code: both charges' relaxations, the points of both curves, and the searches for lower electronic states (190 atoms): 296 s on one H100.", "HISS relaxation of the perfect supercell, and band edges in the primitive cell, in our DFT code (190 atoms): 28 s on one H200.", "r²SCAN in our DFT code: both charges' relaxations, the points of both curves, and the searches for lower electronic states (190 atoms): 681 s on 32 vCPUs (AMD EPYC 9755).", "r²SCAN relaxation of the perfect supercell, and band edges in the primitive cell, in our DFT code (190 atoms): 12 s on 32 vCPUs (AMD EPYC)."]}